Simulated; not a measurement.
{"layers_of": "NH2", "formula": "H2N", "series": "Only the coverage changes.", "face": "C54-TiSi₂(111)", "about": "Part of a network of reactions for the thermal atomic layer deposition of TiSi2 on itself. The slab was cut from the crystal at rev-vdW-DF2's lattice (a = 4.805, b = 8.267, c = 8.541 Å), and is 6.9 Å thick, with its lowest 42% of atoms held and Si outermost. In rev-vdW-DF2 it had the lowest surface energy of 26 endings of 9 low-index faces that aren't polar, each in its smallest cell, at chemical potentials midway between those of the film's equilibria with its two neighbouring solids. In rev-vdW-DF2's tests of this slab with Cl, CO and an adatom, a finer k-mesh than the energies' moved an energy of adsorption by up to 0.01 eV (1.1%), a wider cell (where the site was the same) by 0.006 eV (0.5%), and more held layers by 0.04 eV (3.5%), where the percentages are of those energies' mean size. The film is taken to be this form of the crystal, though it may grow in another, or be amorphous.", "method": "Plane-wave PAW DFT in our DFT code. rev-vdW-DF2 made the structures and vibrations, from starts that learned potentials proposed, and r²SCAN+rVV10, optB88-vdW and RPBE are single points on those structures. optB88-vdW is close kin to rev-vdW-DF2, so their agreement shows little. RPBE has no dispersion, so it binds large fragments too weakly, to the slab and to each other. A star marks what is adsorbed. Energies are electronic, with no zero-point energy unless they say so. PET-MAD ran with D3 dispersion. The slab is Ti24Si48, with its lowest 30 atoms held, in a cell of 1.36 nm² by 25 Å, with a dipole correction. Its k-mesh is 2×2 shifted for structures and 3×3 for energies, which are extrapolated from a Gaussian smearing of 0.2 eV. Each energy had a search for lower electronic states. rev-vdW-DF2's also tested for a magnet, and the other methods have spin only where it found one. Each layer is the lowest that was found with every copy whole and touching the slab, and with no atom of the slab over about 1.8 Å from its site. It has to repeat with the cell, so an order that doesn't fit is missed. Copies may not come within bonding distance, of about 1.25 single bonds, except by metal, Si or B atoms, or as bare P. Nothing here tests a layer against breaking up, or against a compound of the film.", "known_errors": ["Against 9 binding energies of H, O and small molecules on Ru, Rh and Ir, derived from measurements, the mean absolute error was 0.33 eV (29% of the mean size) in rev-vdW-DF2, 0.49 (43%) in r²SCAN+rVV10, 0.33 (29%) in optB88-vdW and 0.29 (25%) in RPBE. In rev-vdW-DF2, all of them were too strong. RPBE's error is mostly that of NH₃ and two alkanes, which it binds too weakly or not at all. In rev-vdW-DF2, 7 differences between them of over 0.2 eV (0.61 on average) were 25% off, and 100% had the right sign. So rev-vdW-DF2 missed our pass mark (0.2 eV and 25%, with differences under 50% off and 85% right in sign). Trends between faces are barely tested. No measured case had a halogen, a precursor or a large ligand, or was on Mo or a compound.", "Against the 7 densest layers seen in vacuum on Ru and Rh, the mean absolute error was 0.10 of a layer (17% of the mean size) in rev-vdW-DF2, 0.14 (23%) in r²SCAN+rVV10, 0.10 (17%) in optB88-vdW and 0.08 (14%) in RPBE. Ours end where one more molecule binds by under 30 kT, partly at assumed temperatures, and Cl's and Br's were 56% and 31% too dense in rev-vdW-DF2, though slow sticking may limit the measured ones. Against 2 measured falls of binding with coverage on Ru, the mean absolute error was 0.18 eV (41% of the mean size) in rev-vdW-DF2, 0.15 (34%) in r²SCAN+rVV10, 0.18 (40%) in optB88-vdW and 0.07 (16%) in RPBE. So rev-vdW-DF2 met our pass mark (20% in the layers, and 0.2 eV and 50% in the falls). No measured case was of a large ligand, or on Mo or a compound.", "For 42 random fragments and faces, a search twice as long from another seed differed by 0.010 eV a copy on average over 216 counts (4% of their mean change with coverage), and 0.24 at worst, where no atom of the slab had moved by over 0.8 Å. Where one had, it was 0.037 eV a copy on average over 69 counts (11% of their mean change with coverage), and 0.23 at worst.", "In 54 random cases with no spin in the narrower cells, VASP's r²SCAN+rVV10 gave the changes in a copy's mean energy with coverage within 0.011 eV of this program's on average (2.4% of their mean size), and 0.05 eV at worst."], "search": "At each count the learned potential PET-MAD began 80 to 112 relaxations, of ordered and random arrangements and of changes to the lowest. Another learned potential also ranked the lowest, with short anneals. DFT relaxed up to 4 of each count, and a lower one may exist.", "reaction": "NH3(g) → NH2* + 0.5 H2(g)", "how_to_read": "A further copy's energy is the mean for those added since the row before. Structures have z from the clean slab's highest atom. Distances between copies leave out H. Only the last listed copy vibrates, with everything else still, and it needn't be a typical one.", "clean_face_in_rev-vdW-DF2": {"sides_Å": [[11.89, 0.0], [-3.26, 11.46]], "repeats_of_its_smallest_cell": 6, "work_function_eV": 4.68, "highest_atoms_Å": "Si 5.89 2.70 -2.36; Si -0.05 2.70 -2.36; Si 8.77 6.52 -2.36; Si 2.82 6.52 -2.36; Si 5.70 10.34 -2.36; Si -0.24 10.34 -2.36; Ti 1.99 1.18 -1.77; Ti 7.94 1.18 -1.77; Ti 4.87 5.00 -1.77; Ti -1.08 5.00 -1.77; Ti 1.80 8.82 -1.77; Ti 7.74 8.82 -1.77; Ti 4.92 0.45 -1.00; Ti 10.87 0.45 -1.00; Ti 7.80 4.27 -1.00; Ti 1.86 4.27 -1.00; Ti 4.73 8.09 -1.00; Ti -1.21 8.09 -1.00; Si 3.81 2.75 -0.64; Si 9.75 2.75 -0.64; Si 6.68 6.57 -0.64; Si 0.74 6.57 -0.64; Si 3.61 10.39 -0.64; Si -2.33 10.39 -0.64; Si 6.14 2.61 0.00; Si 0.20 2.61 0.00; Si 9.02 6.43 0.00; Si 3.07 6.43 0.00; Si 5.95 10.25 0.00; Si 0.01 10.25 0.00"}, "layers": [{"copies": 1, "per_nm²": 0.7, "each_further_copy_eV": {"rev-vdW-DF2": -0.77, "r²SCAN+rVV10": -0.83, "optB88-vdW": -0.77, "RPBE": -0.32, "range": "0.51 eV, 76% of their mean size (0.06 eV without RPBE)", "signs": "agree"}, "in_rev-vdW-DF2": {"copies_by_their_bonds": {"N to 1 Si and 1 Ti": 1}, "bonds_to_the_slab_Å": {"N–Si": "1.80", "N–Ti": "2.29"}, "mean_bader_charge_e": -0.73, "work_function_eV": 4.3, "largest_move_of_a_slab_atom_Å": 0.31, "the_last_copy's_wavenumbers_cm-1": "150 267 539 563 685 779 1497 3360 3452", "structure_Å": "N 1.05 3.57 1.07; H 0.42 4.23 1.55; H 1.78 3.26 1.72"}}, {"copies": 4, "per_nm²": 2.9, "mean_of_all_copies_eV": {"rev-vdW-DF2": -0.76, "r²SCAN+rVV10": -0.81, "optB88-vdW": -0.79, "RPBE": -0.3}, "in_rev-vdW-DF2": {"copies_by_their_bonds": {"N to 1 Si and 1 Ti": 3, "N to 1 Si": 1}, "bonds_to_the_slab_Å": {"N–Si": "1.77 to 1.81", "N–Ti": "2.22 to 2.31"}, "to_the_nearest_other_copy_Å": "2.69 to 3.57", "mean_bader_charge_e": -0.75, "work_function_eV": 3.5, "largest_move_of_a_slab_atom_Å": 0.94, "the_last_copy_is_bonded": "N to 1 Si and 1 Ti", "the_last_copy's_wavenumbers_cm-1": "198 366 525 544 728 816 1486 3353 3441", "structure_Å": "N 7.03 3.52 1.09; H 6.43 4.21 1.55; H 7.74 3.18 1.74; N 1.06 3.57 1.05; H 0.42 4.24 1.49; H 1.80 3.29 1.70; N 10.17 5.01 1.89; H 10.14 3.99 1.96; H 10.07 5.45 2.80; N 9.64 7.47 0.94; H 10.28 7.62 1.73; H 8.79 8.01 1.09"}}, {"copies": 8, "per_nm²": 5.9, "mean_of_all_copies_eV": {"rev-vdW-DF2": -0.73, "r²SCAN+rVV10": -0.77, "optB88-vdW": -0.77, "RPBE": -0.27}, "in_rev-vdW-DF2": {"copies_by_their_bonds": {"N to 1 Si and 1 Ti": 5, "N to 1 Si": 3}, "bonds_to_the_slab_Å": {"N–Si": "1.77 to 1.82", "N–Ti": "2.21 to 2.30"}, "to_the_nearest_other_copy_Å": "2.68 to 3.23", "mean_bader_charge_e": -0.77, "work_function_eV": 2.78, "largest_move_of_a_slab_atom_Å": 0.97, "the_last_copy_is_bonded": "N to 1 Si", "the_last_copy's_wavenumbers_cm-1": "151 219 372 494 575 785 1492 3382 3488", "structure_Å": "N 10.16 5.01 1.89; H 10.12 3.99 1.95; H 9.98 5.43 2.80; N 0.60 11.24 0.93; H -0.25 11.79 1.05; H 1.22 11.36 1.74; N 3.81 7.44 0.96; H 4.50 7.53 1.71; H 2.99 8.01 1.19; N 9.67 15.03 1.07; H 10.38 14.76 1.75; H 9.01 15.71 1.47; N 1.02 8.75 1.87; H 0.94 7.74 1.95; H 1.01 9.21 2.78; N 9.63 7.45 0.93; H 10.21 7.62 1.76; H 8.77 8.01 1.00; N 7.01 3.53 1.07; H 6.37 4.22 1.50; H 7.72 3.22 1.73; N 4.24 4.96 1.89; H 4.13 5.39 2.81; H 4.19 3.94 1.94"}}, {"copies": 10, "per_nm²": 7.3, "mean_of_all_copies_eV": {"rev-vdW-DF2": -0.61, "r²SCAN+rVV10": -0.63, "optB88-vdW": -0.65, "RPBE": -0.14}, "in_rev-vdW-DF2": {"copies_by_their_bonds": {"N to 1 Si and 1 Ti": 7, "N to 1 Si": 3}, "bonds_to_the_slab_Å": {"N–Si": "1.75 to 1.83", "N–Ti": "2.23 to 2.38"}, "to_the_nearest_other_copy_Å": "2.70 to 3.48", "mean_bader_charge_e": -0.78, "work_function_eV": 2.58, "largest_move_of_a_slab_atom_Å": 1.24, "the_last_copy_is_bonded": "N to 1 Si", "the_last_copy's_wavenumbers_cm-1": "118 168 308 330 546 714 1496 3391 3484", "structure_Å": "N 10.08 5.00 1.95; H 10.27 5.56 2.78; H 10.58 4.11 1.96; N 0.27 11.35 0.89; H -0.62 11.85 0.86; H 0.76 11.55 1.77; N 3.90 7.22 0.98; H 4.55 7.35 1.76; H 3.02 7.70 1.20; N 6.88 11.18 1.06; H 6.25 11.85 1.50; H 7.60 10.87 1.72; N 0.88 8.91 1.89; H 0.82 7.89 1.93; H 0.61 9.32 2.79; N 9.57 7.43 0.91; H 10.13 7.65 1.73; H 8.70 7.97 0.92; N 7.02 3.59 1.06; H 6.42 4.32 1.45; H 7.78 3.35 1.71; N 2.59 4.63 1.20; H 1.91 5.15 1.77; H 2.89 3.78 1.69; N 3.04 10.90 0.97; H 2.64 10.17 1.58; H 3.57 11.58 1.52; N 0.26 2.35 2.01; H 0.98 2.79 2.58; H -0.10 1.51 2.48"}}, {"copies": 12, "per_nm²": 8.8, "mean_of_all_copies_eV": {"rev-vdW-DF2": -0.54, "r²SCAN+rVV10": -0.56, "optB88-vdW": -0.58, "RPBE": -0.04}, "in_rev-vdW-DF2": {"copies_by_their_bonds": {"N to 1 Si and 1 Ti": 7, "N to 1 Si": 5}, "bonds_to_the_slab_Å": {"N–Si": "1.75 to 1.87", "N–Ti": "2.23 to 2.34"}, "to_the_nearest_other_copy_Å": "2.67 to 3.20", "mean_bader_charge_e": -0.77, "work_function_eV": 2.51, "largest_move_of_a_slab_atom_Å": 1.55, "the_last_copy_is_bonded": "N to 1 Si and 1 Ti", "the_last_copy's_wavenumbers_cm-1": "237 288 533 643 744 851 1498 3223 3400", "structure_Å": "N 7.50 5.62 0.72; H 6.79 5.20 1.32; H 8.12 6.17 1.33; N 6.27 2.76 1.88; H 5.69 2.14 2.45; H 7.19 2.88 2.30; N 9.93 -0.33 0.93; H 9.12 0.26 1.12; H 10.60 -0.20 1.69; N -1.21 4.94 1.97; H -1.04 3.93 2.04; H -1.58 5.33 2.83; N 9.95 7.30 0.94; H 10.57 7.60 1.71; H 9.04 7.77 1.07; N 4.66 5.53 1.98; H 5.09 4.62 2.19; H 4.67 6.16 2.78; N 1.49 5.79 0.74; H 0.84 5.43 1.45; H 2.29 6.25 1.19; N 2.99 3.22 0.90; H 3.38 3.91 1.55; H 2.42 2.54 1.41; N 7.20 8.65 1.89; H 6.82 7.74 2.16; H 7.36 9.21 2.73; N 0.96 9.01 1.88; H 1.25 8.03 1.93; H 0.68 9.38 2.78; N 3.55 -0.08 0.85; H 2.61 0.35 0.83; H 4.01 0.12 1.74; N 3.08 11.07 0.87; H 2.70 10.38 1.54; H 3.60 11.80 1.37"}}, {"copies": 14, "per_nm²": 10.3, "mean_of_all_copies_eV": {"rev-vdW-DF2": -0.54, "r²SCAN+rVV10": -0.56, "optB88-vdW": -0.58, "RPBE": -0.04}, "in_rev-vdW-DF2": {"copies_by_their_bonds": {"N to 1 Si and 1 Ti": 8, "N to 1 Si": 6}, "bonds_to_the_slab_Å": {"N–Si": "1.75 to 1.88", "N–Ti": "2.23 to 2.35"}, "to_the_nearest_other_copy_Å": "2.66 to 3.05", "mean_bader_charge_e": -0.77, "work_function_eV": 2.35, "largest_move_of_a_slab_atom_Å": 1.59, "the_last_copy_is_bonded": "N to 1 Si and 1 Ti", "the_last_copy's_wavenumbers_cm-1": "305 332 542 751 796 861 1549 3252 3340", "structure_Å": "N 3.91 -0.21 0.89; H 3.07 0.36 0.96; H 4.50 -0.03 1.71; N 9.52 -0.10 0.87; H 8.60 0.35 0.91; H 10.02 0.07 1.75; N 6.66 1.68 1.88; H 6.57 2.33 2.67; H 6.45 0.73 2.18; N 4.01 7.28 0.92; H 4.62 7.54 1.70; H 3.13 7.80 1.02; N 1.15 8.78 1.86; H 0.90 7.81 2.04; H 1.19 9.30 2.74; N 6.89 8.95 1.88; H 6.96 7.94 1.96; H 6.60 9.36 2.77; N 1.64 5.64 0.73; H 0.97 5.17 1.35; H 2.21 6.23 1.33; N 4.64 4.88 1.91; H 4.67 3.86 1.96; H 4.23 5.27 2.76; N -2.85 11.01 0.87; H -3.24 10.31 1.52; H -2.36 11.74 1.39; N 0.43 2.63 1.89; H 1.37 2.71 2.29; H -0.15 2.01 2.46; N 7.32 5.66 0.78; H 6.58 5.31 1.41; H 8.10 6.01 1.34; N 10.83 5.28 2.04; H 11.31 4.39 2.20; H 10.65 5.82 2.88; N 9.77 7.45 0.90; H 10.12 7.91 1.74; H 8.83 7.77 0.69; N 8.98 3.16 0.92; H 9.42 3.82 1.57; H 8.47 2.44 1.44"}}, {"copies": 16, "per_nm²": 11.7, "mean_of_all_copies_eV": {"rev-vdW-DF2": -0.49, "r²SCAN+rVV10": -0.51, "optB88-vdW": -0.54, "RPBE": 0.03}, "in_rev-vdW-DF2": {"copies_by_their_bonds": {"N to 1 Si and 1 Ti": 9, "N to 1 Si": 7}, "bonds_to_the_slab_Å": {"N–Si": "1.75 to 1.85", "N–Ti": "2.21 to 2.31"}, "to_the_nearest_other_copy_Å": "2.65 to 3.04", "mean_bader_charge_e": -0.77, "work_function_eV": 2.34, "largest_move_of_a_slab_atom_Å": 1.55, "the_last_copy_is_bonded": "N to 1 Si", "the_last_copy's_wavenumbers_cm-1": "200 238 380 508 546 799 1504 3352 3448", "structure_Å": "N 0.01 10.10 1.91; H 0.80 10.45 2.46; H -0.42 9.31 2.40; N 0.88 3.54 0.86; H 1.11 4.04 1.73; H 0.01 3.91 0.47; N 9.82 4.99 1.90; H 10.12 4.01 1.94; H 10.13 5.49 2.73; N 2.79 10.74 0.87; H 3.21 11.37 1.56; H 2.33 9.97 1.35; N 4.22 5.08 1.98; H 4.21 4.06 1.92; H 4.25 5.32 2.98; N 8.73 10.75 0.85; H 9.18 11.35 1.56; H 8.26 9.97 1.32; N 10.49 1.85 0.74; H 11.25 2.28 1.27; H 9.77 1.53 1.40; N 6.10 7.10 0.82; H 6.49 7.84 1.40; H 5.65 6.36 1.38; N 1.95 1.39 1.99; H 1.74 1.91 2.84; H 2.35 0.45 2.16; N 4.60 1.89 0.78; H 5.35 2.31 1.34; H 3.87 1.58 1.44; N 6.11 9.97 1.87; H 6.67 10.60 2.45; H 5.31 9.61 2.40; N 7.84 1.38 1.99; H 7.75 1.94 2.84; H 8.28 0.47 2.15; N 7.02 3.65 0.91; H 7.56 4.07 1.67; H 6.08 4.07 0.88; N 3.39 7.50 0.90; H 2.53 8.05 0.80; H 3.86 7.82 1.76; N 9.64 7.46 0.87; H 8.77 7.97 1.02; H 10.22 7.56 1.72; N 1.63 5.80 2.41; H 1.97 6.09 3.34; H 0.75 6.28 2.20"}}, {"copies": 18, "per_nm²": 13.2, "mean_of_all_copies_eV": {"rev-vdW-DF2": -0.42, "r²SCAN+rVV10": -0.45, "optB88-vdW": -0.47, "RPBE": 0.13}, "in_rev-vdW-DF2": {"copies_by_their_bonds": {"N to 1 Si and 1 Ti": 10, "N to 1 Si": 8}, "bonds_to_the_slab_Å": {"N–Si": "1.76 to 1.86", "N–Ti": "2.14 to 2.36"}, "to_the_nearest_other_copy_Å": "2.58 to 3.05", "mean_bader_charge_e": -0.77, "work_function_eV": 2.62, "largest_move_of_a_slab_atom_Å": 1.57, "the_last_copy_is_bonded": "N to 1 Si", "the_last_copy's_wavenumbers_cm-1": "160 262 421 584 651 827 1525 3300 3454", "structure_Å": "N -0.09 10.17 1.97; H 0.65 10.61 2.52; H -0.49 9.37 2.48; N 4.23 1.68 0.81; H 3.37 1.40 1.31; H 4.86 2.11 1.49; N 0.91 3.48 0.78; H 1.36 3.72 1.67; H 0.02 3.97 0.70; N 8.18 9.31 2.10; H 7.66 9.61 2.93; H 9.05 9.85 2.08; N 10.01 -0.22 0.84; H 10.36 0.25 1.68; H 9.07 0.11 0.57; N 10.07 2.76 1.36; H 9.25 2.34 1.82; H 10.89 2.27 1.73; N 2.21 5.30 2.55; H 1.21 5.52 2.55; H 2.65 5.64 3.41; N -2.25 7.37 0.74; H -2.15 7.82 1.66; H -3.22 7.53 0.47; N -0.91 5.55 2.19; H -0.86 4.58 2.49; H -1.45 6.05 2.91; N 2.89 10.59 0.77; H 2.43 9.79 1.20; H 3.22 11.23 1.49; N 4.73 5.43 1.95; H 4.84 4.58 2.50; H 5.53 5.54 1.32; N 0.44 7.49 0.60; H 0.15 6.93 1.43; H 0.95 8.31 0.94; N 7.48 1.43 2.00; H 8.07 0.66 2.31; H 6.93 1.80 2.77; N 6.43 3.42 0.69; H 6.64 3.79 1.61; H 5.47 3.66 0.44; N 5.66 8.73 1.09; H 5.80 7.86 1.63; H 5.03 9.33 1.64; N 8.46 4.99 1.07; H 8.63 4.21 1.72; H 7.87 5.69 1.54; N 3.42 7.33 0.80; H 3.70 7.72 1.71; H 2.51 7.73 0.57; N 1.30 1.14 1.90; H 1.72 0.22 2.08; H 1.40 1.77 2.71"}}, {"copies": 21, "per_nm²": 15.4, "mean_of_all_copies_eV": {"rev-vdW-DF2": -0.24, "r²SCAN+rVV10": -0.27, "optB88-vdW": -0.31, "RPBE": 0.31}, "in_rev-vdW-DF2": {"copies_by_their_bonds": {"N to 1 Si": 12, "N to 1 Si and 1 Ti": 4, "N to 2 Si": 2, "H to 1 Ti; N to 1 Si and 2 Ti": 2, "N to 1 Si and 2 Ti": 1}, "bonds_to_the_slab_Å": {"H–Ti": "1.96 to 2.13", "N–Si": "1.76 to 1.94", "N–Ti": "2.20 to 2.53"}, "to_the_nearest_other_copy_Å": "2.56 to 2.87", "mean_bader_charge_e": -0.8, "work_function_eV": 2.16, "largest_move_of_a_slab_atom_Å": 1.62, "the_last_copy_is_bonded": "N to 1 Si", "the_last_copy's_wavenumbers_cm-1": "241 362 524 664 783 913 1512 3146 3360", "structure_Å": "N 0.25 11.07 1.29; H 1.05 10.60 1.75; H -0.04 11.90 1.82; N 3.57 7.13 2.51; H 4.26 7.75 2.95; H 3.05 6.57 3.17; N 5.45 9.72 2.73; H 6.29 9.98 3.25; H 4.64 9.79 3.35; N 5.93 1.08 2.72; H 6.53 1.57 3.40; H 4.96 1.22 3.01; N -0.18 8.38 1.06; H 0.81 8.54 0.83; H -0.20 7.86 1.95; N 8.09 0.70 1.29; H 8.46 1.07 2.18; H 8.65 1.17 0.51; N -1.99 9.96 2.67; H -2.71 9.25 2.76; H -1.45 10.04 3.54; N 2.30 5.61 0.81; H 1.41 5.91 1.22; H 2.66 4.92 1.50; N 6.72 7.84 0.10; H 7.78 7.89 -0.03; H 6.60 8.20 1.06; N 3.39 2.75 1.99; H 2.79 2.19 2.60; H 4.28 2.97 2.44; N 5.95 5.60 1.79; H 5.20 6.06 2.33; H 6.75 5.44 2.40; N 6.92 3.05 0.89; H 7.75 3.12 1.50; H 6.25 3.72 1.31; N 1.00 1.40 1.72; H 1.01 0.66 1.01; H 0.56 1.05 2.58; N 7.04 10.77 0.86; H 7.64 9.96 0.66; H 7.47 11.19 1.70; N -1.28 5.82 0.41; H -0.65 6.22 1.12; H -0.76 4.94 0.16; N 10.63 2.66 0.99; H 10.07 3.27 1.65; H 10.56 1.71 1.38; N 4.09 3.93 -0.17; H 5.06 3.63 -0.53; H 4.30 4.43 0.70; N 8.81 7.14 1.75; H 9.57 7.21 2.44; H 7.94 7.26 2.28; N 0.49 4.02 2.59; H 1.41 4.14 3.03; H -0.12 3.60 3.31; N 9.15 4.48 2.48; H 9.86 4.88 3.11; H 8.31 4.32 3.05; N 2.64 9.79 1.88; H 2.75 10.63 2.46; H 2.78 8.92 2.40"}}], "denser_layers": "With 22 copies DFT's relaxations left no such layer: two copies came within bonding distance (3 starts). So the last row is where the search ended, and a real layer may saturate before or after it.", "unevenness": "In rev-vdW-DF2 these counts lie above patches of a thinner and a denser layer: 10 (0.29 eV a cell), 12 (0.54 eV a cell). Either the copies gather into islands, or the denser layer rebuilds the face, or the cell or the search missed a lower arrangement.", "doubts": ["Some of these results are doubtful; see the notes after them."], "notes_on_the_results": {"doubts": ["With 4, 8, 10, 12, 14, 16, 18, 21 in the cell, atoms of the slab move by up to 1.6 Å, which the listed structures don't show. So those energies include a lifting of atoms or a rebuilding of the face, which wasn't searched for itself. They can lie several eV a cell above the lowest, so no further copy's energy is listed between such a row and the next."]}, "run_times": ["a search for a fragment's layers with the learned potential PET-MAD (144 atoms): 6,585 s on 16 vCPUs (AMD EPYC).", "anneals by molecular dynamics, and relaxations with a learned potential, and not DFT, 10 runs (75 to 138 atoms): 92 to 154 s each on one shared H100.", "relaxations with a learned potential, and not DFT, 10 runs (75 to 138 atoms): 1 to 5 s each on one shared H100.", "rev-vdW-DF2 relaxation of a slab in our DFT code, 40 runs (72 to 138 atoms): 25 to 678 s each on 16 vCPUs (AMD EPYC, Intel Xeon).", "rev-vdW-DF2 single point on a slab in our DFT code, with a search for lower electronic states, 11 runs (72 to 135 atoms): 14 to 403 s each on 16 vCPUs (AMD EPYC).", "r²SCAN+rVV10 single point on a slab in our DFT code, with a search for lower electronic states, 10 runs (72 to 135 atoms): 85 to 188 s each on 16 vCPUs (AMD EPYC).", "optB88-vdW single point on a slab in our DFT code, with a search for lower electronic states, 10 runs (72 to 135 atoms): 27 to 65 s each on 16 vCPUs (AMD EPYC).", "RPBE single point on a slab in our DFT code, with a search for lower electronic states, 10 runs (72 to 135 atoms): 19 to 50 s each on 16 vCPUs (AMD EPYC).", "rev-vdW-DF2 force constants of an adsorbate by finite differences in our DFT code, 9 runs (75 to 135 atoms): 238 to 411 s each on 16 vCPUs (AMD EPYC)."]}